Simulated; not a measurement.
{"formula": "Ru2HfSn", "space_group": "Fm-3m", "property": "relaxed structure and ground state", "method": {"name": "r²SCAN+D4", "program": "dft", "in_general": "The crystal is relaxed with density functional theory in a plane-wave PAW code, using r²SCAN+D4, with spin. That is r²SCAN, a meta-GGA functional, with the D4 correction for dispersion forces. DFT starts from a learned potential's guess (PET-MAD or PET-OMat) where that lies near the starting structure, and from the starting structure too where the guess goes far. A few collinear magnetic orders are tried wherever a moment survives, and the relaxation keeps the starting symmetry unless such an order lowers it. All this is at 0 K, for perfectly ordered crystals, without zero-point energy, spin–orbit coupling or a Hubbard U. D4 adds an attraction between pairs of atoms, whose strength goes by their elements, their numbers of neighbours and their estimated charges, and a term for triples. For many elements the pairs' strength can change abruptly with the number of neighbours, which put steps of up to 40 meV per atom in the energies of their measured crystals as we scaled the cells. Such steps turned up with Be, Na, Mg, K, Ca, Cr, Mn, Fe, Co, Ni, Rb, Sr, Tc, Ru, Pd, In, Sn, Cs, Ba, Eu, Re, Os, Tl and Pb, though seldom with some of them. Smaller ones, of up to about 7 meV per atom, also turned up with some of the other elements, most often Mo and W.", "caveats": ["Grey tin, the reference for Sn, really lies about 0.02 eV per atom below white tin, the metal (Mehl et al., arXiv:2010.07168), and r²SCAN makes that 0.13. So a metal's formation energy can be about 0.1 eV too high for each Sn atom, as our fit to measured intermetallics also finds, with a wide scatter. That changes its energy above competing phases only as far as elemental Sn is one of those competing phases."]}, "notes": ["Grey tin, the reference for Sn, really lies about 0.02 eV per atom below white tin, the metal (Mehl et al., arXiv:2010.07168), and r²SCAN makes that 0.13. So a metal's formation energy can be about 0.1 eV too high for each Sn atom, as our fit to measured intermetallics also finds, with a wide scatter. That changes its energy above competing phases only as far as elemental Sn is one of those competing phases.", "The dispersion term of r²SCAN+D4 can change abruptly with an atom's number of neighbours. As we scaled measured crystals' cells, this put steps of up to 19 meV per atom in the energies of some with Ru, and of up to 7 meV per atom in the energies of some with Sn. We didn't check this crystal or its elements' references for such a step. One could make its cell and energy wrong."], "values": {"volume_Å3_per_atom": 16.31, "density_g_per_cm3": 12.71, "formation_energy_eV_per_atom": -0.698, "band_gap_eV": 0.0, "magnetic_order": "none"}, "structure": {"cell": {"a": 6.391}, "sites": [["Ru", "8c", 0.25, 0.25, 0.25], ["Hf", "4a", 0, 0, 0], ["Sn", "4b", 0.5, 0.5, 0.5]], "relaxed_in": "r²SCAN+D4", "starting_structure": "a calculated one from the Materials Project", "before_relaxation": {"space_group": "Fm-3m", "cell": {"a": 6.402}, "sites": [["Ru", "8c", 0.25, 0.25, 0.25], ["Hf", "4a", 0, 0, 0], ["Sn", "4b", 0.5, 0.5, 0.5]]}}, "notes_on_the_results": {"notes": ["Relaxed Ru₂HfSn: space group Fm-3m, 4 atoms in the primitive cell, 16.31 Å³ per atom, 12.71 g/cm³", "Neighbours: Ru has 4 Hf at 2.77 Å, 4 Sn at 2.77 Å and 6 Ru at 3.20 Å. Hf has 8 Ru at 2.77 Å and 6 Sn at 3.20 Å. Sn has 8 Ru at 2.77 Å and 6 Hf at 3.20 Å.", "Formation energy: −0.698 eV per atom, from hcp Ru (space group P6_3/mmc), hcp Hf (space group P6_3/mmc) and grey Sn (space group Fd-3m).", "Magnetism: no moments. No lower state came from starting with parallel spins.", "Band gap (r²SCAN+D4): none, as the valence and conduction bands overlap, by at least 0.10 eV. The density of states at the Fermi level, averaged over about 0.1 eV, is 0.03 per eV per atom."]}, "run_times": {"this_calculation": ["The learned potential PET-MAD, first guess at the structure, which DFT may not use (4 atoms): 13 s on 4 vCPUs (AMD EPYC).", "r²SCAN+D4 single point, 4 runs (4 atoms): from 4 s to 6 s (both of those: 8×8×8 k-mesh, spin-polarised, light settings) on 4 vCPUs, summing to 20 s.", "r²SCAN+D4 relaxation, 2 runs (4 atoms): 10 s (8×8×8 k-mesh, 4 steps) and 15 s (15×15×15 k-mesh, 3 steps) on 4 vCPUs.", "r²SCAN+D4 single point with band energies, 3 runs (4 atoms, 9×9×9 k-mesh): from 6 s (bands at 132 k-points) to 14 s (bands at 376 k-points) on 4 vCPUs, summing to 26 s.", "Together these used 5.6 vCPU-minutes."]}}